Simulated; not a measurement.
{"formula": "Rb2CuBrF6", "space_group": "I4/mmm", "property": "orbital make-up of the electronic states", "method": {"name": "r²SCAN, with Löwdin's projections of the states", "program": "our DFT code", "known_error": "In our tests on 61 crystals, our DFT code and VASP agreed within 0.05 eV on a centre and 1 point on a share nine times in ten, but another choice of orbitals often changes a share by 10 to 60% of itself, and typically moves a centre by 0.1 eV, or by 0.3 for an early metal's d and 0.7 for a metal's p."}, "notes": ["Our DFT code projects the states on free atoms' orbitals, made orthogonal by Löwdin's method, and our own script averages over energy, so counts and shares are approximate.", "A shell's centre is the mean energy of the middle 80% of its filled states, over all its element's atoms, and its marks are the means around their 10% and 90% points. Its count includes its share of the bonds, so a formally empty shell has one too.", "What a shell has below the lowest energy that is counted, as in the 2s bands of N, O and F, is left out, so its count can be short.", "Energies are from the valence-band top, and states are counted down to −12 eV, or −17 for Rb 4p. A shell may have gaps between its marks, so its centre is a mean and needn't be a level. Weight in a distant band can pull a mark far out, and the centre too.", "The shares of the highest filled and the lowest empty state are means over any states that are degenerate with them. Those within 0.3 eV can differ, since a flatter band nearby can outweigh that state.", "The rest of the states lies in shells that aren't named, such as most elements' outer s, or in no orbital, as between the atoms. Most metals' empty p shells aren't projected on, so their neighbours' counts and shares take in part of that weight.", "These states are calculated without spin–orbit coupling, which would split Br 4p and Rb 4p.", "The remaining notes are on the crystal's structure and ground state.", "r²SCAN puts Cu's and Ag's filled d levels too high, so such a compound's gap is typically 1 to 2 eV too narrow, and can close."], "values": {"filled_shells": {"Rb 4p": {"electrons_per_atom": 6.0, "centre_eV": -8.83, "lower_mark_eV": -8.9, "upper_mark_eV": -8.7}, "Cu 3d": {"electrons_per_atom": 8.9, "centre_eV": -2.54, "lower_mark_eV": -5.3, "upper_mark_eV": -0.8}, "Br 4p": {"electrons_per_atom": 4.4, "centre_eV": -1.55, "lower_mark_eV": -5.8, "upper_mark_eV": -0.1}, "F 2p": {"electrons_per_atom": 5.6, "centre_eV": -3.22, "lower_mark_eV": -5.3, "upper_mark_eV": -1.4}}, "shares_within_0.3_eV_of_the_valence_band_top_percent": {"Br 4p": 67, "F 2p": 26, "Cu 3d": 5, "the rest": 2}, "shares_within_0.3_eV_of_the_conduction_band_bottom_percent": {"F 2p": 46, "Cu 3d": 44, "Br 4p": 8, "the rest": 2}, "shares_of_the_highest_filled_state_percent": {"Br 4p": 71, "F 2p": 29, "the rest": 1}, "shares_of_the_lowest_empty_state_percent": {"Cu 3d": 51, "F 2p": 46, "the rest": 3}}, "structure": {"cell": {"a": 6.524, "c": 8.53}, "sites": [["Rb", "4d", 0, 0.5, 0.25], ["Cu", "2a", 0, 0, 0], ["Br", "2b", 0, 0, 0.5], ["F", "4e", 0, 0, 0.2699], ["F", "8h", 0.1928, 0.1928, 0]], "relaxed_in": "r²SCAN", "starting_structure": "a calculated one from the Alexandria database"}, "ground_state": {"method": "r²SCAN", "program": "our DFT code", "energy_above_hull_meV_per_atom": 63, "magnetic_order": "none"}, "notes_on_the_results": {"notes": ["The highest energy at which Rb 4p holds most of the states is −8.65 eV, and the next band begins 2.25 eV above that."]}, "run_times": {"this_property": ["Our DFT code, r²SCAN single point with density of states (10 atoms, 6×6×6 k-mesh, 12×12×12 k-mesh for the density of states): 20 s on 16 vCPUs (Intel Xeon)."]}}